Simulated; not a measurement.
{"formula": "Cs3Ca2SnCl9", "space_group": "P-3m1", "property": "band gap", "method": {"name": "HSE06, without phonons or spin–orbit coupling, but for the values that name the coupling", "program": "dft"}, "notes": ["The change that spin–orbit coupling makes to the gap is from HSE06 made self-consistent with it."], "structure": {"cell": {"a": 7.674, "c": 9.409}, "sites": [["Cs", "1a", 0, 0, 0], ["Cs", "2d", "1/3", "2/3", 0.3352], ["Ca", "2d", "1/3", "2/3", 0.8395], ["Sn", "1b", 0, 0, 0.5], ["Cl", "3e", 0.5, 0, 0], ["Cl", "6i", 0.1699, 0.8301, 0.6718]], "relaxed_in": "r²SCAN+rVV10", "starting_structure": "a calculated one from the Alexandria database"}, "values": {"band_gap_eV": 4.67, "gap_type": "indirect", "valence_top_at": "K", "conduction_bottom_at": "A", "least_direct_gap_eV": 4.85, "least_direct_gap_at": "A", "band_gap_with_spin_orbit_eV": 4.52, "least_direct_gap_with_spin_orbit_eV": 4.7}, "ground_state": {"method": "r²SCAN+rVV10", "program": "dft", "energy_above_hull_meV_per_atom": 20, "band_gap_eV": 4.11, "band_gap_with_spin_orbit_eV": 3.95, "magnetic_order": "none"}, "notes_on_the_results": {"on_the_method": {"known_error": "In our tests on ten ionic halides to which it gave 4 to 6 eV, HSE06 was 1.1 to 2.6 eV narrower than the measured band gap."}}, "run_times": {"this_property": ["HSE06 single point with band energies, 2 runs (15 atoms, bands at 2 k-points): 14 s (9 k-points) and 23 s (18 k-points) on 16 vCPUs (Intel Xeon).", "HSE06+SOC single point with band energies (15 atoms, 9 k-points, bands at 2 k-points): 2.5 min on 16 vCPUs (Intel Xeon).", "Together these used 51 vCPU-minutes."]}}